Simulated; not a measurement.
{"formula": "Hf3Ti4TaN8", "space_group": "R-3m", "property": "plasma frequency and Fermi velocity", "method": {"name": "r²SCAN", "program": "The DFT code and BoltzTraP2 26.3.1", "known_error": "In our tests on 28 metals, its plasma frequencies missed the measured ones by 13% in the median and were mostly too high, most of all in the magnets Fe and FeSn, at 1.7 and 2.6 times the measured."}, "notes": ["BoltzTraP2 interpolated the bands from 2496 irreducible k-points. The sums over the Fermi surface are at 300 K, without spin–orbit coupling. The plasma frequency is Drude's, unscreened. All electrons are taken to have one mean free path λ, which isn't calculated. Correlations that make electrons heavier are left out."], "structure": {"cell": {"a": 6.201, "c": 15.083}, "sites": [["Hf", "9d", 0.5, 0, 0.5], ["Ti", "3a", 0, 0, 0], ["Ti", "9e", 0.5, 0, 0], ["Ta", "3b", 0, 0, 0.5], ["N", "6c", 0, 0, 0.2529], ["N", "18h", 0.1653, 0.8347, 0.586]], "relaxed_in": "r²SCAN", "starting_structure": "a calculated one from the Alexandria database"}, "values": {"plasma_frequency_eV": 6.9, "rms_fermi_velocity_1e5_m_per_s": 6.93, "resistivity_times_mean_free_path_1e-16_ohm_m2": 7.47, "lowest_plasma_frequency_eV": 6.86, "highest_plasma_frequency_eV": 6.92, "resistivity_times_mean_free_path_along_best_axis_1e-16_ohm_m2": 7.42, "resistivity_times_mean_free_path_along_worst_axis_1e-16_ohm_m2": 7.56}, "ground_state": {"method": "r²SCAN", "program": "dft", "energy_above_hull_meV_per_atom": 72, "magnetic_order": "none"}, "notes_on_the_results": {"notes": ["The plasma frequency is 6.92 eV in the ab plane and 6.86 along c, with a root mean square of 6.90. On their own k-mesh, these sums have 0.40 states per eV and atom at the Fermi level.", "The resistivity times λ is 7.42 × 10⁻¹⁶ Ω m² in the ab plane and 7.56 along c, with a harmonic mean of 7.47."]}, "run_times": {"this_property": ["r²SCAN single point with band energies, 10 runs (16 atoms, 7×7×7 k-mesh): from 8 s (bands at 49 k-points) to 49 s (bands at 1,248 k-points) on 16 vCPUs, summing to 4.5 min.", "BoltzTraP2, band interpolation and Boltzmann transport, 5 runs (16 atoms, 7 bands): from 6 s (49 irreducible k-points) to 39 s (2,496 irreducible k-points) on 4 vCPUs (Intel Xeon), summing to 72 s.", "Together these used 77 vCPU-minutes."]}}